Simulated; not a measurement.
{"formula": "VCoGa5", "space_group": "P4/mmm", "property": "relaxed structure and formation energy", "method": {"name": "r²SCAN", "program": "dft", "known_error": "On magnetic metals in our tests, it missed measured formation enthalpies by 0.08 eV per atom and volumes by 2% on average. Its competing phases and elements may have used any of our builds. Put on one zero, their energies agreed within 0.13 meV per atom in nine of ten, but about one magnetic run in fifty ended in another state."}, "notes": ["A learned potential took the relaxation's first steps, and DFT finished it. No distortion of lower symmetry was looked for, except any that an order of spins or orbitals brings, so the crystal may be unstable against one.", "The hull is built from a list of measured and predicted phases of these elements, in the same method. Most of those were relaxed by a learned potential and then loosely by DFT, which in a few left the potential's cell as it was.", "In our tests the cohesive energies of 22 transition metals missed by 0.4 eV per atom on average, and a compound carries its elements' errors in proportion.", "The states at the Fermi level are averaged over about 0.1 eV.", "A label such as Ga1 counts that element's sites, in the structure's order.", "The formation energy is relative to bcc V, ferromagnetic fcc Co (lower in r²SCAN than its usual form) and α-Ga.", "Our list of phases has no other structure of this formula, so none was compared.", "r²SCAN puts the magnetic metals Cr, Fe and Co too low in energy beside many of their compounds, so one that has been made can seem unstable, most of all where that element is among its competing phases. In our tests, the formation energies of CoSb, Co₂P, Zr₂Co, HfCo₂, FeGe, FeSi and Cr₃Si lay about 0.1 to 0.2 eV per atom above measured ones, but those of Pt's alloys with Cr or Fe (CrPt₃, FePt, FePt₃ and Fe₃Pt) lay about as far below.", "r²SCAN can give a metal moments that are too large, or that the real one lacks, and can choose the wrong order."], "values": {"formation_energy_eV_per_atom": -0.172, "energy_above_hull_meV_per_atom": 77, "cohesive_energy_eV_per_atom": 3.54, "band_gap_eV": 0.0, "states_at_fermi_level_per_eV_per_atom": 0.42, "unenhanced_sommerfeld_coefficient_mJ_per_K2_per_mol_of_atoms": 1.0, "density_g_per_cm3": 7.39, "volume_Å3_per_atom": 14.71, "magnetic_order": "antiferromagnetic", "kind_of_order_is_decided_in_this_method": true, "net_moment_μB_per_formula_unit": 0.0, "dimensions_of_bonding": 3, "is_polar": false, "nearest_neighbours_Å": {"Co–Ga": 2.41, "Ga–Ga": 2.59, "V–Ga": 2.73}, "neighbours": {"V": "12 Ga (8 at 2.73 and 4 at 2.87 Å)", "Co": "8 Ga at 2.41 Å [cube]", "Ga1": "8 Ga at 2.73 Å and 4 V at 2.87 Å [cuboctahedron]", "Ga2": "2 Co at 2.41 Å, 7 Ga (1 at 2.59, 2 at 2.73 and 4 at 2.87 Å) and 2 V at 2.73 Å"}, "shortest_distances_of_other_pairs_Å": {"V–Co": 3.12}, "lowest_mixture_of_other_formulas": [{"formula": "V2Ga5", "space_group": "P4/mbm", "share_of_atoms": 0.5, "formation_energy_eV_per_atom": -0.305, "structure_is_from": "the Materials Project"}, {"formula": "CoGa3", "space_group": "P4_2/mnm", "share_of_atoms": 0.286, "formation_energy_eV_per_atom": -0.187, "structure_is_from": "the Materials Project"}, {"formula": "CoGa2", "space_group": "P4/mmm", "share_of_atoms": 0.214, "formation_energy_eV_per_atom": -0.204, "structure_is_by_analogy": true}], "energy_above_that_mixture_meV_per_atom": 77}, "structure": {"cell": {"a": 4.062, "c": 6.241}, "sites": [["V", "1a", 0, 0, 0], ["Co", "1b", 0, 0, 0.5], ["Ga", "1c", 0.5, 0.5, 0], ["Ga", "4i", 0, 0.5, 0.2928]], "relaxed_in": "r²SCAN", "before_relaxation": {"source": "a calculated one from the Alexandria database", "space_group": "P4/mmm", "cell": {"a": 4.104, "c": 6.276}, "sites": [["V", "1a", 0, 0, 0], ["Co", "1b", 0, 0, 0.5], ["Ga", "1c", 0.5, 0.5, 0], ["Ga", "4i", 0, 0.5, 0.2906]]}}, "run_times": {"relaxation_and_ground_state": ["The learned potential PET-OMat, first guess at the structure, which DFT may not use (7 atoms): 8 s on 4 vCPUs (Intel Xeon).", "r²SCAN single point, 10 runs: from 7 s (7 atoms, 400 k-points, light settings) to 29 s (7 atoms, 810 k-points, spin-polarised) on 4 vCPUs (Intel Xeon), summing to 3.1 min.", "r²SCAN single point, 5 runs (spin-polarised): from 7 s (14 atoms, 256 k-points, light settings) to 42 s (28 atoms, 128 k-points, light settings) on 16 vCPUs, summing to 1.7 min.", "r²SCAN relaxation, 6 runs (spin-polarised): from 8 s (7 atoms, 864 k-points, 4 steps) to 23 s (14 atoms, 432 k-points, 4 steps) on 16 vCPUs, summing to 91 s.", "r²SCAN single point with band energies (14 atoms, 432 k-points, bands at 130 k-points, spin-polarised): 22 s on 16 vCPUs (AMD EPYC).", "Together these used 70 vCPU-minutes."]}}